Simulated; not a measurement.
{"material": "amorphous La₂Hf₂O₇", "defect": "F in place of O", "method": "These results are calculated by density functional theory, in the hybrid HSE06 unless a key names another functional. The film is modelled by 6 periodic cells, with no surface, which were chosen from 8 for a low energy and a wide gap. First the learned potential PET-MAD-S 1.6 quenched them from the melt at about 80 K/ps, with springs to keep hot anions from pairing. r²SCAN then aged each by keeping whichever of over 100 local disturbances lowered it, and r²SCAN+rVV10 relaxed it to zero stress. Plain r²SCAN then relaxed its atoms once more. Each site is a random O atom of a cell. The film only relaxes about the defect, and isn't melted or annealed with it, so an impurity that was there during growth may be bonded otherwise. Our plane-wave PAW DFT code relaxed each charge at fixed volume and spin, first in r²SCAN (500 eV) from distorted starts and from the neighbouring charges' structures, and then in HSE06 (450 eV) from the best of those, at Γ. Spin–orbit coupling and zero-point motion are left out. Charged cells have Kumagai and Oba's correction, and vertical levels that of Gake et al., both in our own code, with the film's dielectric constants from perturbation theory in r²SCAN, at Γ in one to three of its cells.", "known_error": "In our tests, mostly on vacancies, H and main-group guests in oxides and nitrides, a site's thermodynamic level in HSE06 moved by 0.05 eV in VASP at the same structures (root mean square), by 0.2 in a cell four times as large, and by 0.2 with 60% more starts, which moved a mean of six sites by 0.1. Most hardly moved, and a few by 1 eV or more. Those starts moved HSE06's vertical levels by 0.4 eV, and formation energies in both HSE06 and r²SCAN by 0.2, apart from two sites in Si₃N₄. Where we compared them, HSE06's gaps of such cells lay from about 1.5 eV under measured ones (SiO₂ and AlN) to about 1 over (Nb₂O₅), so whether a level near an edge is in a real film's gap isn't settled.", "check_against_measurements": "In HSE06, eleven vertical levels in amorphous oxides were 0.9 eV from measured absorption, photoemission and detrapping energies (root mean square), which misses our bar of 0.6, though an absorption also has the attraction that these leave out. The error in a change was 1.2 eV, against 2.1 for predicting none. HSE06's thermodynamic levels in two silicate glasses failed against redox potentials in melts: under 80% of pairs were in order, and changes were worse than predicting none. A melt compensates each charge and these cells don't, and the errors follow the defect's charge, by about 1 eV for each unit.", "definitions": "A level is the Fermi level at which two relaxed charges are equal in energy, whatever barrier lies between them. A vertical level keeps the atoms of its first charge, and has no attraction between electron and hole. Each method's edges are its own highest filled and lowest empty levels of the same cell with nothing added. They can be tail states, and they and the film's own traps can lie on the miscoordinated atoms that a fast quench leaves. U is the level at which a charge gains an electron less that at which it loses one. It is given only at sites where every carrier is on or beside the defect, so its mean needn't be the difference of the mean levels. A carrier counts as spread if under about half of it lies in a sphere of 15 atoms' volume. So small a cell can't hold a shallow, hydrogen-like state. A state with no unpaired electron is spin-restricted. Each method has its own state of each charge, which is the lowest that it found, except that one with a spread carrier has to be 0.7 eV lower to count, and one with a carrier trapped elsewhere 0.5 eV. Charges that weren't tried can be lower, as the film itself can trap further carriers. A bond is any contact within 0.45 Å of the covalent radii's sum that no third atom bridges at over 80°. Formation energies have the Fermi level at the method's own valence edge, and exchange atoms with F₂ molecules and O₂ molecules. They leave out what the glass itself gained, where undoing the defect shows a gain. An atom's spin or share is that in its Voronoi cell.", "charges_tried": ["+1", "0", "−1"], "site": "6 of 6", "place_angstrom": [7.33, 2.75, 6.08], "bonds_of_the_O_that_was_there_in_r2scan": "Hf at 2.07, La at 2.33, La at 2.39, La at 3.00 Å", "the_host_cells_atoms_by_number_of_bonds_in_r2scan": {"Hf": {"5": 4, "6": 14, "7": 2}, "La": {"6": 4, "7": 9, "8": 5, "9": 2}, "O": {"2": 1, "3": 21, "4": 42, "5": 6}}, "structure_before_relaxing_made_from_the_r2scan_host": {"lattice_angstrom": [[11.973, 0.012, -0.016], [0.012, 11.508, 0.212], [-0.016, 0.212, 11.864]], "positions_angstrom": {"Hf1": [10.9, 8.78, 0.99], "Hf2": [3.92, 0.86, 1.84], "Hf3": [9.45, 5.46, 1.8], "Hf4": [9.27, 10.2, 3.89], "Hf5": [8.65, 1.18, 5.83], "Hf6": [4.25, 6.59, 11.87], "Hf7": [7.17, 8.14, 1.82], "Hf8": [6.09, 4.37, 1.38], "Hf9": [9.15, 7.22, 5.05], "Hf10": [11.03, 8.84, 9.64], "Hf11": [0.16, 7.12, 3.67], "Hf12": [0.61, 10.91, 2.6], "Hf13": [4.72, 2.57, 11.09], "Hf14": [8.32, 10.14, 11.08], "Hf15": [2.32, 0.95, 8.49], "Hf16": [7.51, 0.7, 1.78], "Hf17": [5.43, 7.11, 8.13], "Hf18": [0.5, 5.85, 0.44], "Hf19": [10.63, 4.83, 9.7], "Hf20": [2.55, 6.43, 5.72], "La21": [7.87, 6.75, 10.68], "La22": [3.52, 3.91, 7.59], "La23": [8.17, 9.4, 7.57], "La24": [10.73, 2.1, 3.0], "La25": [4.81, 10.02, 10.86], "La26": [6.11, 0.85, 8.06], "La27": [2.03, 1.14, 5.18], "La28": [2.38, 4.13, 2.82], "La29": [5.77, 9.95, 4.69], "La30": [3.11, 8.36, 2.64], "La31": [7.88, 4.62, 7.47], "La32": [3.19, 9.53, 7.08], "La33": [0.95, 2.59, 11.42], "La34": [10.92, 1.36, 8.3], "La35": [1.48, 6.65, 9.14], "La36": [11.65, 9.63, 6.37], "La37": [8.36, 2.73, 11.12], "La38": [5.54, 2.18, 4.71], "La39": [11.76, 4.17, 5.85], "La40": [5.72, 6.07, 4.36], "O41": [1.28, 5.56, 4.44], "O42": [3.36, 7.13, 7.6], "O43": [3.71, 10.76, 5.29], "O44": [0.57, 4.78, 10.4], "O45": [0.65, 4.05, 1.26], "O46": [6.18, 4.0, 3.33], "O47": [9.81, 8.0, 6.74], "O48": [10.39, 4.13, 7.82], "O49": [10.37, 5.54, 11.78], "O50": [1.6, 6.52, 2.13], "O51": [5.59, 8.24, 2.98], "O52": [10.62, 2.73, 10.26], "O53": [3.95, 7.62, 4.88], "O54": [0.37, 1.1, 1.44], "O55": [0.27, 11.3, 4.45], "O56": [4.21, 1.91, 6.73], "O57": [7.97, 4.56, 0.73], "O58": [7.68, 6.02, 5.65], "O59": [5.67, 0.47, 2.84], "O60": [3.89, 11.07, 8.88], "O61": [7.95, 8.91, 4.85], "O62": [5.5, 5.18, 7.59], "O63": [4.57, 0.56, 11.78], "O64": [6.98, 10.54, 9.57], "O65": [6.76, 0.09, 5.89], "O66": [8.96, 8.67, 9.75], "O67": [10.04, 4.19, 3.05], "O68": [8.24, 6.74, 2.93], "O69": [0.88, 0.83, 9.75], "O70": [9.0, 8.17, 0.66], "O71": [8.63, 1.03, 7.84], "O72": [10.56, 8.61, 4.11], "O73": [3.9, 8.3, 0.52], "O74": [3.51, 2.04, 3.46], "O75": [5.0, 4.6, 11.41], "O76": [1.57, 5.28, 7.17], "O77": [6.25, 2.41, 9.78], "O78": [0.03, 8.04, 11.41], "O79": [7.87, 0.39, 11.73], "O80": [1.45, 2.37, 7.29], "O81": [3.27, 2.47, 9.64], "O82": [7.38, 6.99, 8.41], "O83": [0.79, 8.71, 8.48], "O84": [0.81, 2.84, 4.17], "O85": [2.38, 6.3, 11.37], "O86": [0.66, 8.92, 2.25], "O87": [4.34, 5.53, 1.93], "O88": [7.73, 10.12, 2.48], "O89": [8.55, 4.74, 9.77], "O90": [3.21, 2.45, 0.76], "O91": [10.98, 6.78, 9.23], "O92": [10.46, 10.18, 11.24], "O93": [8.55, 0.73, 3.67], "O94": [9.59, 10.79, 5.82], "O95": [1.53, 11.2, 7.26], "O96": [5.04, 7.38, 10.07], "O97": [10.53, 10.5, 2.21], "O98": [6.37, 6.52, 0.77], "O99": [2.69, 10.86, 2.4], "O100": [8.95, 1.99, 1.43], "O101": [11.03, 6.82, 1.89], "O102": [10.78, 6.1, 4.76], "O103": [10.59, 10.38, 8.38], "O104": [6.18, 2.34, 0.9], "O105": [5.63, 8.85, 7.11], "O106": [10.41, 2.08, 5.74], "O107": [6.72, 9.26, 11.9], "O108": [1.3, 8.08, 5.16], "O109": [3.8, 4.85, 5.26], "F110": [7.33, 2.75, 6.08]}}, "gap_in_hse06_ev": 5.37, "gap_in_r2scan_ev": 4.3, "levels": [{"charges": "+1/0", "above_valence_edge_in_hse06_ev": 4.91, "below_conduction_edge_in_hse06_ev": 0.46, "above_valence_edge_in_r2scan_ev": 4.08, "notes_on_hse06": ["Here the spin changes on the atoms beside the F, and hardly on the F itself."]}, {"charges": "0/−1", "above_valence_edge_in_hse06_ev": 4.42, "below_conduction_edge_in_hse06_ev": 0.95, "above_valence_edge_in_r2scan_ev": 3.61, "notes_on_hse06": ["Here the spin changes on the atoms beside the F, and hardly on the F itself."]}, {"charges": "+1/−1", "above_valence_edge_in_hse06_ev": 4.66, "below_conduction_edge_in_hse06_ev": 0.71, "above_valence_edge_in_r2scan_ev": 3.85}], "vertical_levels": [{"from_charge": "0", "to_charge": "+1", "above_valence_edge_in_hse06_ev": 3.6, "below_conduction_edge_in_hse06_ev": 1.77}], "u_by_charge_in_hse06_ev": {"0": -0.49}, "states_in_hse06": [{"charge": "+1", "unpaired_electrons": 0, "lowest_of_the_charges_tried_at_fermi_levels": "below 4.66 eV", "formation_energy_in_hse06_ev": -4.05, "formation_energy_in_r2scan_ev": -3.23, "correction_included_in_hse06_ev": 0.07, "bonds_of_the_added_F": "Hf at 2.19, La at 2.49, La at 2.52 Å", "unpaired_electrons_tried_in_either_method": [0], "starts": {"HSE06": 1, "r²SCAN": 9}, "largest_force_ev_per_angstrom": 0.028, "relaxed_positions_of_atoms_that_moved_over_0.15_angstrom": {"La31": [7.92, 4.77, 7.51], "O56": [4.4, 2.01, 6.72], "O65": [6.74, 0.33, 5.79], "O71": [8.54, 1.18, 7.77], "F110": [7.57, 2.96, 5.79]}}, {"charge": "0", "unpaired_electrons": 1, "carriers": "on or beside the defect", "formation_energy_in_hse06_ev": 0.85, "formation_energy_in_r2scan_ev": 0.85, "bonds_of_the_added_F": "La at 2.40, La at 2.47, Hf at 2.48, La at 2.69 Å", "atoms_with_most_spin": [{"atom": "Hf5", "spin": 0.3, "from_the_added_atom_angstrom": 2.5, "bonds": "O at 1.98, O at 2.06, O at 2.06, O at 2.13, O at 2.20, F at 2.48 Å"}, {"atom": "La38", "spin": 0.2, "from_the_added_atom_angstrom": 2.5, "bonds": "O at 2.34, O at 2.37, F at 2.47, O at 2.47, O at 2.54, O at 2.58 Å"}, {"atom": "O93", "spin": 0.11, "from_the_added_atom_angstrom": 4.1, "bonds": "Hf at 2.04, Hf at 2.11, Hf at 2.20, La at 2.54 Å"}], "other_minima": [{"uncorrected_energy_over_this_in_hse06_ev": -0.37, "unpaired_electrons": 1, "carriers": "some trapped elsewhere in the film"}], "unpaired_electrons_tried_in_either_method": [1], "starts": {"HSE06": 2, "r²SCAN": 17}, "largest_force_ev_per_angstrom": 0.024, "relaxed_positions_of_atoms_that_moved_over_0.15_angstrom": {"Hf5": [8.65, 1.11, 5.68], "La31": [7.92, 4.79, 7.56], "O93": [8.8, 0.6, 3.54], "O106": [10.3, 2.19, 5.65], "F110": [7.06, 2.83, 6.48]}}, {"charge": "−1", "unpaired_electrons": 0, "carriers": "on or beside the defect", "lowest_of_the_charges_tried_at_fermi_levels": "above 4.66 eV", "formation_energy_in_hse06_ev": 5.27, "formation_energy_in_r2scan_ev": 4.46, "correction_included_in_hse06_ev": 0.07, "bonds_of_the_added_F": "Hf at 2.09, La at 2.51, La at 2.65 Å", "other_minima": [{"uncorrected_energy_over_this_in_hse06_ev": 0.06, "unpaired_electrons": 2, "carriers": "some trapped elsewhere in the film"}, {"uncorrected_energy_over_this_in_hse06_ev": 0.64, "unpaired_electrons": 0}, {"uncorrected_energy_over_this_in_hse06_ev": 0.76, "unpaired_electrons": 2, "carriers": "some trapped elsewhere in the film"}], "unpaired_electrons_tried_in_either_method": [0, 2], "starts": {"HSE06": 5, "r²SCAN": 29}, "largest_force_ev_per_angstrom": 0.026, "relaxed_positions_of_atoms_that_moved_over_0.15_angstrom": {"La22": [3.79, 3.86, 7.61], "La31": [7.72, 4.47, 7.46], "La34": [10.94, 1.52, 8.28], "La38": [5.49, 2.36, 4.79], "O43": [3.71, 10.64, 5.15], "O48": [10.5, 4.03, 7.84], "O56": [3.85, 1.65, 6.83], "O62": [5.51, 5.29, 7.9], "O64": [7.15, 10.62, 9.51], "O65": [6.71, 0.43, 5.78], "O71": [8.53, 1.44, 7.7], "O80": [1.2, 2.29, 7.25], "O93": [8.67, 0.66, 3.6], "F110": [7.88, 2.99, 5.26]}}]}